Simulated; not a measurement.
{"formula": "NiCu2Zn2", "space_group": "Cmmm", "property": "optical response and colour of a metal", "method": {"name": "r²SCAN", "program": "dft", "known_error": "In our tests on 21 metals, its reflectance near 633 nm missed the measured one by 4 percentage points in the median, but by 19 to 28 in copper, TiN and AuAl₂, and in an earlier test by 38 in VN."}, "notes": ["The spectrum is that of independent particles, without local fields or spin–orbit coupling. The free electrons' damping isn't calculated, but taken as 0.1 eV. The transitions between bands are smeared by 0.1 eV, and their lifetimes, which would smooth peaks and dips, are left out.", "A reflectance is a flat surface's at normal incidence, and the colour is that of its mirror reflection in daylight. They and ε are means over polarisations. The film is free-standing and has that mean ε, and the sunlight is AM1.5G. The sphere is far smaller than the wavelength, and a value for a range is a mean over photon energy.", "r²SCAN puts the filled d bands of Cu too high, so any transitions from them begin too low, in a true metal by some tenths of an eV.", "The lowest plasmon is taken as the first energy at which ε₁ rises through zero with an ε₂ under 2, or under 5 if that zero is sharp. The strongest peak of energy loss can lie far higher. Over 8 eV ε₁ often grazes zero, so the plasmon can be many eV wide, and another zero could have counted. Its energy hasn't been tested against measurement."], "values": {"unscreened_plasma_energy_of_free_electrons_eV": 7.34, "least_unscreened_plasma_energy_over_polarisations_eV": 6.89, "polarisation_of_plasmon_and_onset": "along b", "lowest_plasmon_eV": 12.49, "interband_onset_eV": null, "reflectance_percent": {"450 nm": 48, "550 nm": 62, "633 nm": 68, "650 nm": 70}, "permittivity_at_633_nm": {"ε1": -11, "ε2": 13}, "interband_ε2": {"0.5 eV": 40, "0.75 eV": 34, "1 eV": 25, "1.25 eV": 22, "1.5 eV": 19, "2 eV": 12, "3 eV": 11, "5 eV": 6.6}, "plasmonic_quality_−ε1/ε2_at_633_nm": 0.84, "colour_CIELAB": {"L*": 83, "a*": 1, "b*": 12, "C*": 12}, "sunlight_absorbed_by_an_opaque_piece_percent": 29, "daylight_through_a_10_nm_film_percent": 33, "width_of_hyperbolic_range_eV": 0.0, "absorption_of_a_small_sphere_in_water_um2_per_um3": {"400 to 700 nm": 21, "700 to 1350 nm": 3.5}, "mean_interband_ε2_from_800_to_2500_nm": 27}, "structure": {"cell": {"a": 2.595, "b": 18.412, "c": 2.557}, "sites": [["Ni", "2a", 0, 0, 0], ["Cu", "4i", 0, 0.1933, 0], ["Zn", "4j", 0, 0.4069, 0.5]], "relaxed_in": "r²SCAN", "starting_structure": "a calculated one from the Alexandria database"}, "ground_state": {"method": "r²SCAN", "program": "dft", "energy_above_hull_meV_per_atom": 93, "magnetic_order": "none"}, "notes_on_the_results": {"notes": ["The free electrons' plasma energy is 7.34 eV (6.9 along a, 8.1 along b and 6.9 along c). The plasmon is given for light polarised along b, where the crystal conducts best. With the transitions between bands, the lowest plasmon lies at 12.49 eV, where that polarisation's ε₁ rises through zero and ε₂, with the free electrons' part, is 1.4.", "Up to 8 eV, the mean ε₂ of the transitions between bands has a local peak of 12 at 3.2 eV. For light polarised along b, the ε₂ of the transitions between bands is already over 1 at 0.3 eV, the lowest energy that is looked at, so no onset is given. A clear window, in which it stays under 1 just above the plasmon, is looked for only where the plasmon lies under 5 eV.", "At 633 nm, depending on the polarisation, it reflects 67% along a, 72% along b and 65% along c, a contrast of 7 points.", "The absorption of a small sphere of it in water has no strong, clear peak between 0.5 and 5 eV, but rises to 79 μm² per μm³ by 5 eV. The sphere's plasmon needs ε₁ near −3.5 and a small ε₂.", "From 2.61 eV to 3.26 eV, ε₁ is negative for one polarisation and positive for another, and that is the widest of several such stretches. But to count as hyperbolic it has to be larger in size than ε₂ in both, and no such range is 0.05 eV wide. Within that stretch it comes nearest at 2.96 eV, where ε is 2.2 + 11i along a, −5.9 + 11i along b and −2.0 + 11i along c."]}, "run_times": {"this_property": ["r²SCAN single point with independent-particle optics (5 atoms, 1,040 k-points, 520-point k-mesh for the optics, 68 bands, k·p interpolation between the k-points): 50 s on 4 vCPUs (Intel Xeon)."]}}